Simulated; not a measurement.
{"formula": "Ba(IO3)2·H2O", "space_group": "C2/c", "property": "the elastic constants, and the bulk, shear and Young's moduli, in HSE06", "method": {"name": "small strains in HSE06, starting from the crystal as relaxed in HSE06", "program": "dft", "run_in": "HSE06", "in_general": "The crystal is relaxed in HSE06, with D3 dispersion if its ground state is in HSE06+D3 or has layers, chains or molecules, and strained slightly along each independent direction, in its magnetic order. Each cell's atoms are relaxed on a coarse k-mesh, and r²SCAN's change of stress on a fine one corrects for that, except in magnetic, correlated or nearly gapless insulators. The moduli are Hill's means at 0 K. The DFT code relaxes the crystal and each strained cell's atoms, and gives the stresses. Our own scripts combine them and fit the constants."}, "structure": {"cell": {"a": 13.406, "b": 8.176, "c": 8.989, "beta": 131.41}, "sites": [["Ba", "4e", 0, 0.1433, 0.25], ["H", "8f", 0.0318, 0.2545, 0.8621], ["I", "8f", 0.1833, 0.4684, 0.6944], ["O", "4e", 0, 0.8139, 0.25], ["O", "8f", 0.0845, 0.3466, 0.088], ["O", "8f", 0.1524, 0.051, 0.6359], ["O", "8f", 0.1808, 0.4081, 0.4997]], "relaxed_in": "HSE06", "starting_structure": "a measured one from the Crystallography Open Database"}, "values": {"bulk_modulus_in_HSE06_in_GPa": null, "shear_modulus_in_HSE06_in_GPa": null, "Young's_modulus_in_HSE06_in_GPa": null}, "notes_on_the_results": {"notes": ["There are no elastic constants in HSE06. The strained cells are first relaxed in r²SCAN, from HSE06's structure. There a strain of about 1% moves atoms by up to 0.26 Å, too far for the stresses to be taken as linear in it. So in that functional, and at that lattice, the crystal is very soft along that motion, or unstable. Atoms of the site O1 move furthest, one of them roughly along [101], under the strain ε₅ = +1.5%, ε₆ = −1.5% (x along a and y in the plane of a and b)."]}, "run_times": {"this_calculation": ["r²SCAN relaxation in a fixed cell for the elastic constants, 9 runs (24 atoms, 60 k-points): from 16 s (7 steps) to 68 s (10 steps) on 16 vCPUs, summing to 4.9 min."]}}